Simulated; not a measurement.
{"formula": "CaFeOSe", "space_group": "Pnma", "property": "lattice thermal conductivity", "of": {"temperature_K": 600}, "method": {"name": "the phonons' Boltzmann equation with three-phonon, four-phonon and isotope scattering but none by spins, and wave-like tunnelling between branches, on forces from r²SCAN", "program": "The DFT code, phono3py 4.13 and FourPhonon 1.3, with our own scripts for the force constants", "known_error": "In our tests near 300 K, some in PBEsol, crystals that were too anharmonic for this method or had imaginary modes came out at 0.3 to 4 times the measured value."}, "notes": ["The crystal is taken as perfectly ordered, and any mixing of its elements on one kind of site, as in a solid solution, would usually lower the conductivity, and greatly if their masses differ widely.", "The forces are those of the antiferromagnetic state that was calculated, at 0 K. Heat that the spins carry is left out, and so is their scattering of phonons. That scattering would lower the lattice's part, above all where the spins are disordered. In our test at 300 K, MnF₂, MnO and MnTe, and NiO and Fe₂O₃ with a U, came out at 0.7 to 1.4 times their measured conductivities, but Cr₂O₃ at 3.4 times.", "Wavevectors q are in the reciprocal axes of the conventional cell.", "The remaining notes are on the crystal's structure and ground state.", "r²SCAN can choose the wrong magnetic order, or give one to a crystal that really has none.", "r²SCAN puts the magnetic metals Cr, Fe and Co too low in energy beside many of their compounds, so this crystal's energy above the hull may be too high."], "caution": "Some of these results are doubtful; see the notes after them.", "structure": {"cell": {"a": 5.897, "b": 3.91, "c": 13.034}, "sites": [["Ca", "4c", 0.2467, 0.25, 0.0818], ["Fe", "4c", 0.1137, 0.25, 0.7928], ["O", "4c", 0.2995, 0.25, 0.6751], ["Se", "4c", 0.2432, 0.25, 0.4029]], "relaxed_in": "r²SCAN", "starting_structure": "a calculated one from the Materials Project"}, "values": {"conductivity_W_per_m_K": null}, "ground_state": {"method": "r²SCAN", "program": "dft", "energy_above_hull_meV_per_atom": 45, "magnetic_order": "antiferromagnetic"}, "notes_on_the_results": {"notes": ["The conductivity isn't settled, since in displacements as large as thermal motion's at 600 K the cubic forces are 31.6% of the harmonic ones, and we trust force constants of the lattice at rest only up to 30%. Its phonons' widths are on average 4.2% of their frequencies. The fitted force constants give no imaginary phonon.", "The solution itself came to 2.36 W/(m K), as a mean over directions. That and the figures below may be far off, and count as no values. In our tests, crystals that were too anharmonic mostly came out at 0.4 to 0.9 times their measured conductivities, but CuI at 4 times. The force constants were fitted to the forces in 86 randomly displaced supercells, with Born charges found by perturbation theory with PBEsol+U, on the crystal as relaxed in that, with a U of 3.5 eV on Fe.", "By direction, the solution came to 2.41 W/(m K) along a, 2.71 along b and 1.95 along c.", "The heat capacity is 2.13 MJ/(m³ K). In displacements as large as classical thermal motion's, the cubic forces are 32% of the harmonic ones. The strongest bonds set that figure, which says little of a loosely held atom. Over all the modes, most of which carry little heat, the phonons' widths are on average 4.2% of their frequencies, and would be 2.8% without four-phonon scattering. Four-phonon collisions make 17% of the scattering of those that carry the heat.", "Half of the heat is carried by phonons below 45 cm⁻¹, and nine tenths below 134, in a spectrum that reaches 612 and whose widest gap runs from 278 to 327. Half is carried by free paths of over 18 nm, in modes that hold 0.82% of the heat capacity. Half is carried by phonons that are faster than 2.3 km/s, and half by those that live longer than 6.5 ps. These medians follow whichever modes still carry the heat, so more scattering can raise them.", "By frequency, in steps of 20 cm⁻¹ from zero, the shares of the heat are 20, 24, 21, 14, 5, 5, 2, 3, 1 and 0%, with 5% above 200. By branch, counted from the lowest at each wavevector, the first 6 carry 31, 23, 14, 5, 3 and 3%, and the other 42 together 21%.", "These are the 8 modes with the largest shares of the heat on this mesh of 585 wavevectors, each with its number of equivalent wavevectors, its frequency, speed and lifetime, and their joint share: branch 1 at q = (0, 1/13, 0), ×2, 16 cm⁻¹, 2.5 km/s, 180 ps, 5.0%; branch 2 at q = (1/9, 0, 0), ×2, 15 cm⁻¹, 2.4 km/s, 180 ps, 4.5%; branch 2 at q = (0, 1/13, 1/5), ×4, 20 cm⁻¹, 2.4 km/s, 84 ps, 3.4%; branch 1 at q = (0, 0, 1/5), ×2, 12 cm⁻¹, 2.3 km/s, 150 ps, 2.7%; branch 1 at q = (1/9, 1/13, 1/5), ×8, 24 cm⁻¹, 2.4 km/s, 34 ps, 2.6%; branch 1 at q = (0, 1/13, 1/5), ×4, 19 cm⁻¹, 2.4 km/s, 50 ps, 2.1%; branch 1 at q = (1/9, 0, 0), ×2, 14 cm⁻¹, 2.2 km/s, 81 ps, 1.8%; branch 3 at q = (0, 0, 1/5), ×2, 23 cm⁻¹, 4.5 km/s, 26 ps, 1.7%. The modes nearest Γ also stand for the longer waves that the mesh misses, so their shares, and those of the lowest frequencies, depend on the mesh. The four-phonon rates are sampled at random, so the lifetime and share of a mode that is scattered mostly that way can be far off.", "It would be 21% higher without four-phonon scattering, the same with one isotope of each element, and the same by relaxation times, which treat every collision as resisting the flow. Tunnelling between modes gives 11% of it, or 0.25 W/(m K), which is left out of the shares of the heat above. Our own correction for the longest sound waves, which phono3py's mesh samples poorly, gives 12% of the conductivity. In grains of 100 nm, whose walls scatter every phonon, it is 1.74 W/(m K), or 74% as much. That includes 0.25 W/(m K) of tunnelling, which was calculated again with the walls' scattering added to the modes' widths. Of the heat in those grains, tunnelling aside, half is carried below 58 cm⁻¹ and nine tenths below 156, and the lowest three branches carry 56%. With tunnelling, the conductivity within such a grain is 1.82 W/(m K) along a, 1.92 along b and 1.48 along c. Tunnelling isn't calculated again for the mean values without four-phonon scattering and with one isotope of each element, but is held at 0.25 W/(m K).", "By the fitted force constants, the lowest optical mode at Γ is 51 cm⁻¹, with 53% of its kinetic energy on Fe and 30% on Se; and the lowest mode of the waves that double the cell, at q = (0, 0, 1/2), is 30 cm⁻¹, moving the atoms mostly along a, with 43% of its kinetic energy on Se, 29% on Fe and 20% on Ca. Under 40 cm⁻¹ the fit can be off by tens of cm⁻¹, and can hide a weak instability. A mode can be low because its atoms are heavy, so these shares needn't show which atom is held most loosely.", "At 600 K its phonons are strongly damped. Heat then also shifts their frequencies, which is left out, and can change the value by a third or more.", "A separate calculation of its harmonic spectrum, by frozen waves, found no imaginary mode at its own wavevectors.", "The remaining notes are on the crystal's structure and ground state.", "Without a U, the gap in r²SCAN of a compound with moments on an open d shell can be several times too narrow."]}, "run_times": {"this_property": ["Drawing of randomly displaced supercells: 1 s on 4 vCPUs (AMD EPYC).", "r²SCAN single point, 90 runs (spin-polarised): from 30 s (48 atoms, 10 k-points) to 2.1 min (80 atoms, 10 k-points) on 16 vCPUs, summing to 1.7 h.", "PBEsol+U single point, 5 runs (16 atoms, spin-polarised): from 15 s (24 k-points, light settings) to 62 s (140 k-points) on 4 vCPUs (AMD EPYC), summing to 2.4 min.", "PBEsol+U search for the lowest filling of the orbitals, 2 runs (16 atoms, 8 k-points, spin-polarised, light settings): 11 to 34 s each on 4 vCPUs (AMD EPYC).", "PBEsol+U relaxation (16 atoms, 32 k-points, spin-polarised, 5 steps): 46 s on 4 vCPUs (AMD EPYC).", "PBEsol+U single point with band energies (16 atoms, 140 k-points, bands at 78 k-points, spin-polarised): 32 s on 16 vCPUs (AMD EPYC).", "PBEsol+U single point with band energies (16 atoms, 140 k-points, bands at 4 k-points, spin-polarised): 43 s on 4 vCPUs (AMD EPYC).", "PBEsol+U DFPT permittivity and Born charges with their ground state (16 atoms, 48 k-points, further k-points of its own for the field's response, spin-polarised): 95 s on 16 vCPUs (AMD EPYC).", "phono3py and FourPhonon, phonon Boltzmann transport with three-phonon scattering and randomly sampled four-phonon processes, after a fit of force constants to given forces (16 atoms, 585 three-phonon q-points): 3.9 min on 16 vCPUs (Intel Xeon).", "Together these used 29 vCPU-hours."]}}